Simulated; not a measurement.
{"series": "Ions by the loss of I from SiFI2X, in the gas", "what_changes": "the ligand X", "about": "These values are gathered from the members' own records, and the series may have further members that aren't given here. A pair of members is compared in the methods that have both. The methods disagree on it if two put it in opposite orders, each by more than any stated margin, and it's otherwise too close to tell if one is within that margin. Signs are counted likewise. A percentage is null where the mean size is within the margin. Agreement between methods doesn't show that they're right.", "quantities": [{"quantity": "the threshold at 0 K of dissociative attachment, with the electron on what is lost, in eV", "methods_and_checks": ["A threshold is the least energy that an electron has to bring for the parts at rest, with no barrier or resonance calculated, and a negative one means that the step gives out energy. Single points in PySCF, in a triple-zeta basis with diffuse functions (quadruple zeta for CCSD(T)), on ωB97X-D3(BJ) structures, with a shared spin–orbit shift and, unless the value is vertical, zero-point energy. A member may never have been made. Each ion has the lowest form that any start reached. Other isomers weren't searched for, and may lie lower. Thresholds of attachment aren't checked against measurements."], "members": [{"member": "e⁻ + SiHFI2 → SiHFI + I⁻ (X = H)", "ωB97M-V": 0.21, "PBE0-D3(BJ)": 0.16, "r²SCAN-D4": 0.06, "B2GP-PLYP-D3(BJ)": 0.22, "CCSD(T)": 0.18}, {"member": "e⁻ + SiFClI2 → SiFClI + I⁻ (X = Cl)", "ωB97M-V": 0.14, "PBE0-D3(BJ)": 0.09, "r²SCAN-D4": -0.03, "B2GP-PLYP-D3(BJ)": 0.15, "CCSD(T)": 0.11}, {"member": "e⁻ + SiFBrI2 → SiFBrI + I⁻ (X = Br)", "ωB97M-V": 0.1, "PBE0-D3(BJ)": 0.04, "r²SCAN-D4": -0.07, "B2GP-PLYP-D3(BJ)": 0.11, "CCSD(T)": 0.07}], "agreement": {"margin": 0.05, "all methods": {"on_each_member's_sign": {"agree": 1, "disagree": 1, "too_close_to_tell": 1}, "on_each_pair's_order": {"agree": 2, "disagree": 0, "too_close_to_tell": 1}}, "PBE0-D3(BJ) against ωB97M-V": {"on_each_member's_sign": {"agree": 2, "disagree": 0, "too_close_to_tell": 1}, "on_each_pair's_order": {"agree": 2, "disagree": 0, "too_close_to_tell": 1}, "mean_difference": -0.0533, "mean_absolute_difference_as_percent_of_the_mean_size": 35.6, "mean_absolute_difference_in_changes_between_members_as_percent_of_their_mean_size": 9.1}, "r²SCAN-D4 against ωB97M-V": {"on_each_member's_sign": {"agree": 1, "disagree": 1, "too_close_to_tell": 1}, "on_each_pair's_order": {"agree": 2, "disagree": 0, "too_close_to_tell": 1}, "mean_difference": -0.163, "mean_absolute_difference_as_percent_of_the_mean_size": 108.9, "mean_absolute_difference_in_changes_between_members_as_percent_of_their_mean_size": 18.2}, "B2GP-PLYP-D3(BJ) against ωB97M-V": {"on_each_member's_sign": {"agree": 3, "disagree": 0}, "on_each_pair's_order": {"agree": 2, "disagree": 0, "too_close_to_tell": 1}, "mean_difference": 0.01, "mean_absolute_difference_as_percent_of_the_mean_size": 6.7, "mean_absolute_difference_in_changes_between_members_as_percent_of_their_mean_size": 0.0}, "CCSD(T) against ωB97M-V": {"on_each_member's_sign": {"agree": 3, "disagree": 0}, "on_each_pair's_order": {"agree": 2, "disagree": 0, "too_close_to_tell": 1}, "mean_difference": -0.03, "mean_absolute_difference_as_percent_of_the_mean_size": 20.0, "mean_absolute_difference_in_changes_between_members_as_percent_of_their_mean_size": 0.0}}}, {"quantity": "the threshold at 0 K of dissociative ionisation, in eV", "methods_and_checks": ["A threshold is the least energy that an electron has to bring for the parts at rest, with no barrier or resonance calculated, and a negative one means that the step gives out energy. Single points in PySCF, in a triple-zeta basis with diffuse functions (quadruple zeta for CCSD(T)), on ωB97X-D3(BJ) structures, with a shared spin–orbit shift and, unless the value is vertical, zero-point energy. A member may never have been made. Each ion has the lowest form that any start reached. Other isomers weren't searched for, and may lie lower. The check that follows covers only the members that are marked as within it. On 16 measured thresholds of dissociative ionisation (of halomethanes, three hydrides and three carbonyls), ωB97M-V is off by a mean of 0.25 eV (2.1%), which passes the limit of 3% that was set beforehand, as do its trends."], "members": [{"member": "e⁻ + SiHFI2 → SiHFI⁺ + I + 2 e⁻ (X = H)", "ωB97M-V": 10.79, "PBE0-D3(BJ)": 10.96, "r²SCAN-D4": 10.93, "B2GP-PLYP-D3(BJ)": 10.82, "CCSD(T)": 10.81}, {"member": "e⁻ + SiFClI2 → SiFClI⁺ + I + 2 e⁻ (X = Cl)", "ωB97M-V": 10.82, "PBE0-D3(BJ)": 10.97, "r²SCAN-D4": 10.91, "B2GP-PLYP-D3(BJ)": 10.85, "CCSD(T)": 10.83}, {"member": "e⁻ + SiFBrI2 → SiFBrI⁺ + I + 2 e⁻ (X = Br)", "ωB97M-V": 10.69, "PBE0-D3(BJ)": 10.83, "r²SCAN-D4": 10.77, "B2GP-PLYP-D3(BJ)": 10.71, "CCSD(T)": 10.69}], "agreement": {"margin": 0.05, "all methods": {"on_each_member's_sign": {"agree": 3, "disagree": 0}, "on_each_pair's_order": {"agree": 2, "disagree": 0, "too_close_to_tell": 1}}, "PBE0-D3(BJ) against ωB97M-V": {"on_each_member's_sign": {"agree": 3, "disagree": 0}, "on_each_pair's_order": {"agree": 2, "disagree": 0, "too_close_to_tell": 1}, "mean_difference": 0.153, "mean_absolute_difference_as_percent_of_the_mean_size": 1.4, "mean_absolute_difference_in_changes_between_members_as_percent_of_their_mean_size": 23.1}, "r²SCAN-D4 against ωB97M-V": {"on_each_member's_sign": {"agree": 3, "disagree": 0}, "on_each_pair's_order": {"agree": 2, "disagree": 0, "too_close_to_tell": 1}, "mean_difference": 0.103, "mean_absolute_difference_as_percent_of_the_mean_size": 1.0, "mean_absolute_difference_in_changes_between_members_as_percent_of_their_mean_size": 46.2}, "B2GP-PLYP-D3(BJ) against ωB97M-V": {"on_each_member's_sign": {"agree": 3, "disagree": 0}, "on_each_pair's_order": {"agree": 2, "disagree": 0, "too_close_to_tell": 1}, "mean_difference": 0.0267, "mean_absolute_difference_as_percent_of_the_mean_size": 0.2, "mean_absolute_difference_in_changes_between_members_as_percent_of_their_mean_size": 7.7}, "CCSD(T) against ωB97M-V": {"on_each_member's_sign": {"agree": 3, "disagree": 0}, "on_each_pair's_order": {"agree": 2, "disagree": 0, "too_close_to_tell": 1}, "mean_difference": 0.01, "mean_absolute_difference_as_percent_of_the_mean_size": 0.1, "mean_absolute_difference_in_changes_between_members_as_percent_of_their_mean_size": 15.4}}}, {"quantity": "the threshold at 0 K of dissociative attachment, with the electron on what remains, in eV", "methods_and_checks": ["A threshold is the least energy that an electron has to bring for the parts at rest, with no barrier or resonance calculated, and a negative one means that the step gives out energy. Single points in PySCF, in a triple-zeta basis with diffuse functions (quadruple zeta for CCSD(T)), on ωB97X-D3(BJ) structures, with a shared spin–orbit shift and, unless the value is vertical, zero-point energy. A member may never have been made. Each ion has the lowest form that any start reached. Other isomers weren't searched for, and may lie lower. Thresholds of attachment aren't checked against measurements."], "members": [{"member": "e⁻ + SiHFI2 → SiHFI⁻ + I (X = H)", "ωB97M-V": 0.66, "PBE0-D3(BJ)": 0.87, "r²SCAN-D4": 0.89, "B2GP-PLYP-D3(BJ)": 0.86, "CCSD(T)": 0.74}, {"member": "e⁻ + SiFClI2 → SiFClI⁻ + I (X = Cl)", "ωB97M-V": -0.03, "PBE0-D3(BJ)": 0.19, "r²SCAN-D4": 0.2, "B2GP-PLYP-D3(BJ)": 0.17, "CCSD(T)": 0.07}, {"member": "e⁻ + SiFBrI2 → SiFBrI⁻ + I (X = Br)", "ωB97M-V": -0.14, "PBE0-D3(BJ)": 0.08, "r²SCAN-D4": 0.09, "B2GP-PLYP-D3(BJ)": 0.06, "CCSD(T)": -0.04}], "agreement": {"margin": 0.05, "all methods": {"on_each_member's_sign": {"agree": 1, "disagree": 1, "too_close_to_tell": 1}, "on_each_pair's_order": {"agree": 3, "disagree": 0}}, "PBE0-D3(BJ) against ωB97M-V": {"on_each_member's_sign": {"agree": 1, "disagree": 1, "too_close_to_tell": 1}, "on_each_pair's_order": {"agree": 3, "disagree": 0}, "mean_difference": 0.217, "mean_absolute_difference_as_percent_of_the_mean_size": 78.3, "mean_absolute_difference_in_changes_between_members_as_percent_of_their_mean_size": 1.3}, "r²SCAN-D4 against ωB97M-V": {"on_each_member's_sign": {"agree": 1, "disagree": 1, "too_close_to_tell": 1}, "on_each_pair's_order": {"agree": 3, "disagree": 0}, "mean_difference": 0.23, "mean_absolute_difference_as_percent_of_the_mean_size": 83.1, "mean_absolute_difference_in_changes_between_members_as_percent_of_their_mean_size": 0.0}, "B2GP-PLYP-D3(BJ) against ωB97M-V": {"on_each_member's_sign": {"agree": 1, "disagree": 1, "too_close_to_tell": 1}, "on_each_pair's_order": {"agree": 3, "disagree": 0}, "mean_difference": 0.2, "mean_absolute_difference_as_percent_of_the_mean_size": 72.3, "mean_absolute_difference_in_changes_between_members_as_percent_of_their_mean_size": 0.0}, "CCSD(T) against ωB97M-V": {"on_each_member's_sign": {"agree": 1, "disagree": 0, "too_close_to_tell": 2}, "on_each_pair's_order": {"agree": 3, "disagree": 0}, "mean_difference": 0.0933, "mean_absolute_difference_as_percent_of_the_mean_size": 33.7, "mean_absolute_difference_in_changes_between_members_as_percent_of_their_mean_size": 2.5}}}]}